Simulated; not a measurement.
{"formula": "LiGaSi2O6", "space_group": "C2/c", "property": "point defect", "of": {"defect": "Sn on Ga's site"}, "method": {"name": "r²SCAN supercell at one k-point, searched from several starting structures in PBEsol, corrected for its size, and set against HSE06's band edges", "program": "VASP 6.6.1, with our DFT code for the band edges and the permittivity, and pydefect 0.10.1 for the correction"}, "notes": ["Charges from +1 to −1 were calculated, in a supercell of 80 atoms whose images lie 9.6 Å apart. There, at one mean-value k-point, away from Γ, VASP relaxed eleven defect structures with PBEsol, and then, with r²SCAN, the best at each charge that the defect held. A relaxation stops, often at its first step in the second functional, once it is predicted to gain under 4 meV more in the first or 8 meV in the second, and that gain is counted. One that runs out of steps may have up to 50 meV left. The size correction (after Kumagai and Oba) uses a static permittivity of 7.3 to 9.6 by axis.", "The remaining notes are on the crystal's structure and ground state.", "The gap in r²SCAN is typically 20 to 30% too narrow, by our tests."], "caution": "Some of these results are doubtful; see the notes after them.", "values": {"host_band_gap_eV": 6.51, "stable_charges": [1, -1], "transition_levels": [{"charges": "+1/-1", "above_valence_band_eV": 5.07, "below_conduction_band_eV": 1.45}], "formation_energy_with_fermi_level_at_valence_band_top_eV": {"+1": -3.27, "0": 2.01, "-1": 6.87}, "formation_energy_with_fermi_level_in_mid_gap_eV": -0.01, "growth_for_these_energies": {"favours_the_defect": "most", "chemical_potentials_from_elements_at_0_K_eV": {"Sn": 0.0, "Ga": -1.22}, "in_equilibrium_with": ["the phases into which the crystal would decompose, in its place", "elemental Sn", "solid LiGaSiO₄ from the Materials Project", "solid SnO₂ from the Materials Project", "solid Li₂Si₂O₅ from the Materials Project"]}, "capture_of_a_carrier": {"charge_before": -1, "captures": "hole", "zero_phonon_line_eV": 4.86, "relaxation_energy_eV": 1.57, "mean_phonon_energy_meV": 66, "huang_rhys_factor": 23.9, "classical_barrier_to_nonradiative_capture_eV": 1.72, "emission_peak_if_radiative_eV": 3.29, "emission_width_at_300_K_eV": 0.82}}, "structure": {"cell": {"a": 9.563, "b": 8.594, "c": 5.274, "beta": 110.34}, "sites": [["Li", "4e", 0, 0.243, 0.25], ["Ga", "4e", 0, 0.5987, 0.25], ["Si", "8f", 0.2026, 0.0912, 0.7383], ["O", "8f", 0.114, 0.4159, 0.1444], ["O", "8f", 0.133, 0.2616, 0.6707], ["O", "8f", 0.1432, -0.0034, 0.4537]], "relaxed_in": "r²SCAN", "starting_structure": "a measured one from the Crystallography Open Database"}, "ground_state": {"method": "r²SCAN", "program": "our DFT code", "energy_above_hull_meV_per_atom": 13, "magnetic_order": "none"}, "notes_on_the_results": {"notes": ["The perfect crystal gains by a distortion that a defect or a carrier set off in another calculation, so it is probably unstable at 0 K, and these numbers are for the undistorted form.", "Aligned by the mean electrostatic potential, HSE06's valence-band top lies 0.85 eV below r²SCAN's, and its conduction-band bottom 0.29 eV above r²SCAN's, whose gap is 5.38 eV with the supercell's settings. Unless it is said below, a deep level stays put while those edges move, so its depth changes by that edge's shift.", "The level (+1/−1) takes more than one electron at once (negative U), and there the charge 0 lies 0.21 eV higher.", "At a charge of +1, it has 6 O at 2.01 to 2.11 Å, where Ga had 6 O at 1.90 to 2.09 Å. At a charge of −1, it has 6 O at 2.24 to 2.57 Å, where Ga had 6 O at 1.90 to 2.09 Å.", "These energies put the crystal 13 meV per atom above its competing phases of other formulas, which is within the functional's error, so it is taken as level with them, which narrows the chemical potentials' range or fixes them.", "At a charge of −1 the defect can capture a hole from the valence-band top, which frees 4.86 eV. The atoms then move, by 2.7 amu^½ Å in mass-weighted distance, and give 1.57 eV to phonons, so the emission peaks at 3.29 eV. Of that relaxation, 0.47 eV is the correction for the cell's size, mostly for the ions' polarisation beyond it. The motion and its forces are only those within the cell. By the forces that set off that motion, the phonons' mean energy is 66 meV, and so the Huang–Rhys factor is 24. That makes the band 0.76 eV wide at half its height in the cold, and 0.82 eV at 300 K. The two states' parabolas cross 1.7 eV up, which is the classical barrier to capture without light. Any error in HSE06's gap passes into these energies. This capture is at the level (0/−1), 4.86 eV above the valence-band top and 1.66 eV below the conduction-band bottom. That isn't among the levels above, since the state at a charge of 0 misses being stable by 0.21 eV where it comes nearest. In that state, with one unpaired electron and 44% of the atoms' spin on one Sn, it has 6 O at 2.10 to 2.34 Å, where Ga had 6 O at 1.90 to 2.09 Å. Stiff modes rule the phonons' mean energy, so the Huang–Rhys factor is a lower bound. The hole is taken from its band's edge, though by this method it first traps itself in this crystal, by 1.00 eV, which would lower the zero-phonon line by as much. In our tests in GaN, this method's emission peaks were 0.15 to 0.9 eV too low.", "O₂ is taken as no richer than at 1000 K and 1 bar, and all else is at 0 K. With the Fermi level less than 3.27 eV above the valence-band top its energy is below zero, so it would form until it had pushed the Fermi level back.", "Only the nearest neighbours are listed, so longer bonds may be left out. HSE06 often makes so wide a gap too narrow, by a few tenths of an eV or, in the widest, by over 2 eV, so levels may lie further from one edge or both than is given, and one just inside the true gap may be missed. The edges' error also passes into the formation energies of charged states, and of those with a shallow or localised carrier.", "Another form of this crystal is 1 meV per atom lower, so this one may be unstable to a distortion that this supercell can't hold."], "on_the_method": {"known_error": "Twenty donors' levels were 0.15 eV from measured ones on average, but the seven deeper than 0.1 eV were 0.4 off and the worst 1.4; formation energies were 0.5 eV off for Schottky and Frenkel pairs, nearly all in halides, and a like calculation of neutral oxygen vacancies was 0.8 eV off."}}, "run_times": {"this_property": ["Our DFT code, r²SCAN single point (20 atoms, 48 k-points): 9 s on 4 vCPUs (AMD EPYC).", "Our DFT code, HSE06 single point with band energies (20 atoms, 30 k-points, bands at 1 k-point): 46 s on 16 vCPUs (AMD EPYC).", "Our DFT code, r²SCAN single point with band energies (20 atoms, 96 k-points, bands at 4 k-points): 13 s on 4 vCPUs (AMD EPYC).", "Our DFT code, r²SCAN DFPT Γ-point phonons, permittivity and Born charges with their ground state (20 atoms, 48 k-points, further k-points of its own for the field's response): 27 s on 16 vCPUs (AMD EPYC).", "pydefect, finite-size charge corrections, 11 runs: 2 to 3 s each on 4 vCPUs, summing to 25 s.", "Its runs, timed or not, include those on the perfect crystal, and any on an element, but not those behind its hull of competing phases."]}}